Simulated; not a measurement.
{"subject": "A step of wet etching: the Si–O bond of Si(CH₂NH₂)(OH)₂–OSiH₃, attacked in water by OH⁻, with 3 further water molecules", "context": "The cluster is a free molecule that stands for one site of a low-k film or a silane's monolayer, with no lattice to hold it. The etchant is met in TMAH, KOH and ammonia baths. Clusters and etchants are crossed systematically, so this needn't be a workable etch, and one step's rate isn't a film's etch rate.", "cluster_smiles": "NC[Si:1](O)(O)[O:2][SiH3]", "etchant_smiles": "[OH-:3]", "numbered_atoms": "1 is the centre, 2 leaves it, and 3 or an atom like it attacks. Protons on N, O, S and halogens are free to move, so the names are of the starting forms.", "total_charge": -1, "method": {"search": "A learned potential (OrbMol-v2), with a correction for the solvent that we fitted to DFT, searched at random for the complexes, intermediates and saddles, with protons passing directly or by way of the other molecules. It kept only paths on which the named etchant breaks the named bond, though a water may bind the centre too, and which leave the cluster's other bonds whole. So an attack by another of the molecules, on another bond or on a capping group may be faster. Most of that search ran on a quicker network that we taught to copy the potential, which then refined the lowest. All structures are closed shells, so no path by way of radicals, or of the solid's own electrons and holes, was searched.", "structures_and_vibrations": "B3LYP-D4 in PySCF, in a C-PCM continuum of water with SMD's radii (but at least 2 Å for metals), then converged the lowest candidates, followed each saddle downhill to both its ends by relaxations in short steps, and gave the vibrations, by differences of its forces. Its basis is def2-SVP on H to F, and def2-TZVP on heavier atoms without the main groups' f functions, with diffuse functions on N, chalcogens and halogens. Every structure, vibration and energy here is from DFT or beyond. ", "energies": "Final energies are single points by PySCF, in the def2-TZVPD basis with density fitting, in SMD's continuum of water at 25 °C, with SMD18's radii for Br and I and at least 2 Å for each metal. Elements past Kr have def2's scalar-relativistic core potentials, and there is no other relativity, no spin–orbit coupling and no counterpoise correction. The second continuum is C-PCM, with 1.2 times the van der Waals radii (1.32 Å for H, and at least 2.4 Å for metals) and no surface tensions. The values in a vacuum are on the same structures. There most ions with two or more negative charges don't bind their last electrons, which only the basis holds in. CCSD(T) is a composite estimate of its basis limit in a vacuum, with ωB97M-V's solvation energy added: Hartree–Fock in quadruple zeta, MP2's correlation extrapolated from triple and quadruple zeta (both by PySCF), and Psi4's DLPNO-CCSD(T) less its local MP2 in triple zeta, with its normal cut-offs, but for a tight one on pairs and looser ones on triples. The bases are jun-cc-pV(n+d)Z for H, B to F and Al to Cl, cc-pwCVnZ for the d block, and aug-cc-pwCVnZ less its highest diffuse shell for the heavier p block, with core potentials from Cu on. The d block's outer cores and the heavier p block's d shells are correlated, and other cores are frozen. On 14 small reactions of ours, the local approximation was 0.014 eV (0.6% of their mean size) from canonical CCSD(T) on average, and at most 0.04 eV (3%), and bound every complex a little too weakly.", "charges_and_bond_orders": "Charges, Wiberg's bond orders (both in intrinsic atomic orbitals) and frontier levels are ωB97M-V's in SMD. Atoms are numbered by their lines in that point's own structure, and angles are in degrees.", "free_energies": "A free energy adds to each method's energy the zero-point and thermal terms of a rigid rotor and harmonic oscillator, with Grimme's free-rotor entropy for soft modes, at 1 mol/L. Each state is the lowest arrangement that was found for it, with no symmetry number or entropy of conformers, so values are for one bond. Changes of conformer and of hydrogen bonds, the moves of protons away from an intermediate's centre or within the reactants' and products' complexes, and a metal's uptake of water are all taken to be fast.", "barriers_and_rates": "The barrier is the largest rise in free energy along the path, from the separate reactants, their complex, or any intermediate that is reached before that rise's top. B3LYP-D4, with estimated thermal terms, judges which minima off the path are so reached. But where such a minimum seemed deep enough to raise the barrier, and its way in lay within about 30 kJ/mol of that top, ωB97M-V at 25 °C settles it for all methods. Every method's barrier is along the path that is lowest by ωB97M-V, which needn't be its own lowest. Rates are Eyring's, with no tunnelling or recrossing. The continuum is that of pure water at 25 °C at every temperature, which is a rough stand-in for a hot or concentrated bath, and its own entropy is counted in the energy. Bringing molecules together costs a gas's entropy here, so a barrier from the separate reactants probably grows too fast with temperature, by roughly 15 kJ/mol in 100 K, and these rates give no reliable activation energy."}, "known_errors": "These calculations missed their check against measurements, in every method. On 31 measured rates of molecules in water, ωB97M-V's barriers are 13 kJ/mol (17%) off on average, which is over a hundredfold in rate. It orders 49 of 53 clearly different pairs of molecules' rates rightly, but its differences are about as far off as the measured ones are large. Against 19 etch rates of Si, Ge and their compounds, each taken as one site's barrier, it's 27 kJ/mol (30%) off, and orders only 16 of 21 clear pairs rightly, so it doesn't predict selectivities. Its 22 activation energies are 30 kJ/mol (51%) too low on average. No molecule tested an oxidation, fluoride's attack on Si, or any bond of Si or Ge but Si–O, and nothing tested HfO₂, ZrO₂, a low-k film or any III–V compound but AlN. For Si–O bonds, ωB97M-V's barriers are 13 kJ/mol (19%) too high on average for four methylsiloxanes with H₃O⁺ and OH⁻, but 30 (30%) too low against six etch rates of silica. Water's own path also runs in such a bath, so a barrier above water's doesn't mean that this etchant slows the step. In our own tests, three new searches in place of the one, with an earlier and less thorough way of following them up, moved 102 barriers by 4 kJ/mol (6%) on average, 13 of them by over 10, and by at most 26. Converging and vibrating the structures again in a triple-zeta basis on every atom moved 21 smaller cases' barriers by 1.2 kJ/mol (1.4%) on average, and by at most 4. The forces leave out the grid's response. Adding it, on a finer grid, moved 34 structures' free energies by 0.3 kJ/mol on average (0.4% of a typical barrier), and by at most 3.", "separate_reactants": {"about": "The zero of every level is the cluster alone at 1 mol/L, and the etchant together with its waters at 1 mol/L, each in the continuum.", "cluster": {"centre": "Si3", "centre's_charge": 1.85, "centre's_neighbours": [{"atoms": "Si3–O6", "group": "O(Si), which leaves", "length_ang": 1.633, "bond_order": 0.72, "charge": -1.02, "hydrogen_bonds_accepted": 0}, {"atoms": "Si3–C2", "group": "CH₂(N)", "length_ang": 1.858, "bond_order": 0.77, "charge": -0.59, "angle_from_the_leaving_atom": 111}, {"atoms": "Si3–O4", "group": "OH", "length_ang": 1.651, "bond_order": 0.74, "charge": -0.92, "hydrogen_bonds_accepted": 0, "angle_from_the_leaving_atom": 104}, {"atoms": "Si3–O5", "group": "OH", "length_ang": 1.643, "bond_order": 0.77, "charge": -0.91, "hydrogen_bonds_accepted": 0, "angle_from_the_leaving_atom": 110}], "highest_filled_eV": -9.323, "lowest_empty_eV": 0.763}, "etchant_with_its_waters": {"molecules": "OH⁻ + 3 H₂O", "highest_filled_eV": -9.85}}, "mechanism": "associative: the centre takes a new group, and the bond breaks afterwards", "lowest_path_found": [{"point": "the reactants' complex", "molecules": "Si₂CH₈NO₃⁻ + 4 H₂O", "free_energy_at_25_C_kJ_per_mol": {"ωB97M-V": -17.9, "PBE0-D3(BJ)": -21.4, "r²SCAN-D4": -25.5, "LC-ωPBE-D3(BJ)": -15.0, "ωB97M-V in C-PCM": -19.4}, "energy_without_thermal_terms_by_ωB97M-V_kJ_per_mol": -90.4, "centre": "Si3", "centre's_charge": 1.78, "centre's_neighbours": [{"atoms": "Si3–O6", "group": "O(Si), which leaves", "length_ang": 1.654, "bond_order": 0.69, "charge": -1.01, "hydrogen_bonds_accepted": 0}, {"atoms": "Si3–C2", "group": "CH₂(N)", "length_ang": 1.882, "bond_order": 0.72, "charge": -0.59, "angle_from_the_leaving_atom": 107}, {"atoms": "Si3–O4", "group": "O", "length_ang": 1.599, "bond_order": 0.92, "charge": -1.04, "hydrogen_bonds_accepted": 3, "angle_from_the_leaving_atom": 113}, {"atoms": "Si3–O5", "group": "OH", "length_ang": 1.666, "bond_order": 0.71, "charge": -0.94, "hydrogen_bonds_accepted": 0, "angle_from_the_leaving_atom": 103}], "imaginary_modes_counted_as_real_per_cm": ["69i"]}, {"point": "saddle 1", "what": "Between the two ends of its descents, Si3–O8 forms and H16 moves from O8 to O4.", "unstable_mode_per_cm": "185i", "that_mode_mostly_changes": ["Si3–O8"], "free_energy_at_25_C_kJ_per_mol": {"ωB97M-V": 42.2, "PBE0-D3(BJ)": 43.1, "r²SCAN-D4": 35.5, "LC-ωPBE-D3(BJ)": 48.7, "ωB97M-V in C-PCM": 38.4}, "energy_without_thermal_terms_by_ωB97M-V_kJ_per_mol": -35.4, "centre": "Si3", "centre's_charge": 1.78, "centre's_neighbours": [{"atoms": "Si3–O6", "group": "O(Si), which leaves", "length_ang": 1.69, "bond_order": 0.63, "charge": -1.03, "hydrogen_bonds_accepted": 0}, {"atoms": "Si3–C2", "group": "CH₂(N)", "length_ang": 1.884, "bond_order": 0.74, "charge": -0.58, "angle_from_the_leaving_atom": 101}, {"atoms": "Si3–O4", "group": "OH", "length_ang": 1.667, "bond_order": 0.73, "charge": -0.93, "hydrogen_bonds_accepted": 0, "angle_from_the_leaving_atom": 96}, {"atoms": "Si3–O5", "group": "OH", "length_ang": 1.656, "bond_order": 0.74, "charge": -0.92, "hydrogen_bonds_accepted": 0, "angle_from_the_leaving_atom": 98}, {"atoms": "Si3–O8", "group": "OH", "length_ang": 2.362, "bond_order": 0.22, "charge": -0.96, "hydrogen_bonds_accepted": 1, "angle_from_the_leaving_atom": 173}]}, {"point": "intermediate 1", "what": "an adduct", "molecules": "Si₂CH₁₀NO₄⁻ + 3 H₂O", "free_energy_at_25_C_kJ_per_mol": {"ωB97M-V": 9.1, "PBE0-D3(BJ)": 12.5, "r²SCAN-D4": 5.3, "LC-ωPBE-D3(BJ)": 14.8, "ωB97M-V in C-PCM": 7.9}, "energy_without_thermal_terms_by_ωB97M-V_kJ_per_mol": -79.9, "centre": "Si3", "centre's_charge": 1.77, "centre's_neighbours": [{"atoms": "Si3–O6", "group": "O(Si), which leaves", "length_ang": 1.783, "bond_order": 0.53, "charge": -1.04, "hydrogen_bonds_accepted": 0}, {"atoms": "Si3–C2", "group": "CH₂(N)", "length_ang": 1.905, "bond_order": 0.71, "charge": -0.58, "angle_from_the_leaving_atom": 94}, {"atoms": "Si3–O4", "group": "OH", "length_ang": 1.701, "bond_order": 0.69, "charge": -0.93, "hydrogen_bonds_accepted": 0, "angle_from_the_leaving_atom": 90}, {"atoms": "Si3–O5", "group": "OH", "length_ang": 1.712, "bond_order": 0.65, "charge": -0.88, "hydrogen_bonds_accepted": 1, "angle_from_the_leaving_atom": 89}, {"atoms": "Si3–O8", "group": "OH", "length_ang": 1.805, "bond_order": 0.52, "charge": -0.93, "hydrogen_bonds_accepted": 1, "angle_from_the_leaving_atom": 175}]}, {"point": "saddle 2", "what": "Between the two ends of its descents, Si3–O6 breaks.", "unstable_mode_per_cm": "152i", "that_mode_mostly_changes": ["Si3–O6"], "free_energy_at_25_C_kJ_per_mol": {"ωB97M-V": 26.9, "PBE0-D3(BJ)": 29.1, "r²SCAN-D4": 22.0, "LC-ωPBE-D3(BJ)": 33.1, "ωB97M-V in C-PCM": 25.2}, "energy_without_thermal_terms_by_ωB97M-V_kJ_per_mol": -55.7, "centre": "Si3", "centre's_charge": 1.78, "centre's_neighbours": [{"atoms": "Si3–O6", "group": "O(Si), which leaves", "length_ang": 2.258, "bond_order": 0.24, "charge": -1.05, "hydrogen_bonds_accepted": 1}, {"atoms": "Si3–C2", "group": "CH₂(N)", "length_ang": 1.885, "bond_order": 0.74, "charge": -0.57, "angle_from_the_leaving_atom": 84}, {"atoms": "Si3–O4", "group": "OH", "length_ang": 1.658, "bond_order": 0.74, "charge": -0.93, "hydrogen_bonds_accepted": 0, "angle_from_the_leaving_atom": 85}, {"atoms": "Si3–O5", "group": "OH", "length_ang": 1.67, "bond_order": 0.73, "charge": -0.91, "hydrogen_bonds_accepted": 0, "angle_from_the_leaving_atom": 81}, {"atoms": "Si3–O11", "group": "OH", "length_ang": 1.714, "bond_order": 0.62, "charge": -0.91, "hydrogen_bonds_accepted": 1, "angle_from_the_leaving_atom": 177}]}, {"point": "the products' complex", "molecules": "SiCH₇NO₃ + SiH₃O⁻ + 3 H₂O", "free_energy_at_25_C_kJ_per_mol": {"ωB97M-V": -6.8, "PBE0-D3(BJ)": -16.3, "r²SCAN-D4": -25.2, "LC-ωPBE-D3(BJ)": -3.7, "ωB97M-V in C-PCM": -5.0}, "energy_without_thermal_terms_by_ωB97M-V_kJ_per_mol": -96.5, "centre": "Si3", "centre's_charge": 1.79, "centre's_neighbours": [{"atoms": "Si3–O6", "group": "O(Si), which leaves", "length_ang": 3.39, "bond_order": 0, "charge": -1.06, "hydrogen_bonds_accepted": 3}, {"atoms": "Si3–C2", "group": "CH₂(N)", "length_ang": 1.902, "bond_order": 0.67, "charge": -0.61}, {"atoms": "Si3–O4", "group": "O", "length_ang": 1.59, "bond_order": 0.97, "charge": -1.1, "hydrogen_bonds_accepted": 2}, {"atoms": "Si3–O5", "group": "OH", "length_ang": 1.668, "bond_order": 0.7, "charge": -0.93, "hydrogen_bonds_accepted": 0}, {"atoms": "Si3–O11", "group": "OH", "length_ang": 1.654, "bond_order": 0.73, "charge": -0.97, "hydrogen_bonds_accepted": 0}]}], "barrier": {"at_25_C_kJ_per_mol": {"ωB97M-V": 60.1, "PBE0-D3(BJ)": 64.4, "r²SCAN-D4": 60.9, "LC-ωPBE-D3(BJ)": 63.7, "ωB97M-V in C-PCM": 57.8}, "range_over_the_methods_kJ_per_mol": 6.6, "that_range_as_percent_of_ωB97M-V's_barrier": 11, "by_ωB97M-V_it_runs": "from the reactants' complex to saddle 1", "its_parts_by_ωB97M-V_kJ_per_mol": {"energy_in_a_vacuum": 60.9, "the_continuum": -5.9, "zero_point_energy": -2.5, "thermal_enthalpy": -5.0, "minus_T_times_entropy": 12.5}, "the_same_rise_by_the_structures'_B3LYP-D4_kJ_per_mol": 72.5}, "rates": [{"celsius": 25, "barrier_by_ωB97M-V_kJ_per_mol": 60.1, "log10_of_the_rate_per_second_with_1_mol_per_L_of_etchant": {"ωB97M-V": 2.3, "PBE0-D3(BJ)": 1.5, "r²SCAN-D4": 2.1, "LC-ωPBE-D3(BJ)": 1.6, "ωB97M-V in C-PCM": 2.7}, "log10_of_the_dilute_rate_constant_from_the_separate_reactants_by_ωB97M-V_L_per_mol_s": 5.4}, {"celsius": 80, "barrier_by_ωB97M-V_kJ_per_mol": 61.8, "log10_of_the_rate_per_second_with_1_mol_per_L_of_etchant": {"ωB97M-V": 3.7, "PBE0-D3(BJ)": 3.1, "r²SCAN-D4": 3.6, "LC-ωPBE-D3(BJ)": 3.2, "ωB97M-V in C-PCM": 4.1}}], "another_path": {"mechanism": "associative: the centre takes a new group, and the bond breaks afterwards", "points": ["the reactants' complex", {"point": "saddle 3", "what": "Between the two ends of its descents, Si3–O11 forms.", "unstable_mode_per_cm": "187i", "that_mode_mostly_changes": ["Si3–O11"], "free_energy_at_25_C_kJ_per_mol": {"ωB97M-V": 51.4, "PBE0-D3(BJ)": 51.7, "r²SCAN-D4": 41.1, "LC-ωPBE-D3(BJ)": 54.8, "ωB97M-V in C-PCM": 55.2}, "energy_without_thermal_terms_by_ωB97M-V_kJ_per_mol": -27.2, "centre": "Si3", "centre's_charge": 1.74, "centre's_neighbours": [{"atoms": "Si3–O6", "group": "O(Si), which leaves", "length_ang": 1.734, "bond_order": 0.57, "charge": -1.04, "hydrogen_bonds_accepted": 0}, {"atoms": "Si3–C2", "group": "CH₂(N)", "length_ang": 1.909, "bond_order": 0.69, "charge": -0.58, "angle_from_the_leaving_atom": 94}, {"atoms": "Si3–O4", "group": "O", "length_ang": 1.617, "bond_order": 0.87, "charge": -1.03, "hydrogen_bonds_accepted": 3, "angle_from_the_leaving_atom": 102}, {"atoms": "Si3–O5", "group": "OH", "length_ang": 1.686, "bond_order": 0.7, "charge": -0.93, "hydrogen_bonds_accepted": 0, "angle_from_the_leaving_atom": 93}, {"atoms": "Si3–O11", "group": "OH", "length_ang": 2.208, "bond_order": 0.29, "charge": -1.01, "hydrogen_bonds_accepted": 1, "angle_from_the_leaving_atom": 169}]}, {"point": "intermediate 2", "what": "an adduct", "molecules": "Si₂CH₁₀NO₄⁻ + 3 H₂O", "free_energy_at_25_C_kJ_per_mol": {"ωB97M-V": 35.6, "PBE0-D3(BJ)": 38.2, "r²SCAN-D4": 27.0, "LC-ωPBE-D3(BJ)": 38.7, "ωB97M-V in C-PCM": 46.5}, "energy_without_thermal_terms_by_ωB97M-V_kJ_per_mol": -46.6, "centre": "Si3", "centre's_charge": 1.74, "centre's_neighbours": [{"atoms": "Si3–O6", "group": "O(Si), which leaves", "length_ang": 1.944, "bond_order": 0.41, "charge": -1.06, "hydrogen_bonds_accepted": 0}, {"atoms": "Si3–C2", "group": "CH₂(N)", "length_ang": 1.922, "bond_order": 0.67, "charge": -0.58, "angle_from_the_leaving_atom": 87}, {"atoms": "Si3–O4", "group": "O", "length_ang": 1.635, "bond_order": 0.82, "charge": -1.03, "hydrogen_bonds_accepted": 3, "angle_from_the_leaving_atom": 92}, {"atoms": "Si3–O5", "group": "OH", "length_ang": 1.703, "bond_order": 0.69, "charge": -0.93, "hydrogen_bonds_accepted": 0, "angle_from_the_leaving_atom": 85}, {"atoms": "Si3–O11", "group": "OH", "length_ang": 1.78, "bond_order": 0.55, "charge": -0.98, "hydrogen_bonds_accepted": 0, "angle_from_the_leaving_atom": 169}]}, {"point": "saddle 4", "what": "Between the two ends of its descents, Si3–O6 breaks.", "unstable_mode_per_cm": "128i", "that_mode_mostly_changes": ["Si3–O6"], "free_energy_at_25_C_kJ_per_mol": {"ωB97M-V": 38.0, "PBE0-D3(BJ)": 40.2, "r²SCAN-D4": 29.3, "LC-ωPBE-D3(BJ)": 41.7, "ωB97M-V in C-PCM": 47.5}, "energy_without_thermal_terms_by_ωB97M-V_kJ_per_mol": -44.9, "centre": "Si3", "centre's_charge": 1.74, "centre's_neighbours": [{"atoms": "Si3–O6", "group": "O(Si), which leaves", "length_ang": 2.065, "bond_order": 0.34, "charge": -1.07, "hydrogen_bonds_accepted": 0}, {"atoms": "Si3–C2", "group": "CH₂(N)", "length_ang": 1.916, "bond_order": 0.68, "charge": -0.58, "angle_from_the_leaving_atom": 85}, {"atoms": "Si3–O4", "group": "O", "length_ang": 1.625, "bond_order": 0.84, "charge": -1.03, "hydrogen_bonds_accepted": 3, "angle_from_the_leaving_atom": 91}, {"atoms": "Si3–O5", "group": "OH", "length_ang": 1.693, "bond_order": 0.7, "charge": -0.93, "hydrogen_bonds_accepted": 0, "angle_from_the_leaving_atom": 82}, {"atoms": "Si3–O11", "group": "OH", "length_ang": 1.758, "bond_order": 0.57, "charge": -0.97, "hydrogen_bonds_accepted": 0, "angle_from_the_leaving_atom": 168}]}, "the products' complex"], "barrier_at_25_C_kJ_per_mol": {"ωB97M-V": 69.3, "PBE0-D3(BJ)": 73.0, "r²SCAN-D4": 66.5, "LC-ωPBE-D3(BJ)": 69.8, "ωB97M-V in C-PCM": 74.5}}, "net_reaction": {"about": "That bond's reaction with the neutral reagent, between separate molecules in the continuum with no explicit water, each at 1 mol/L but for water, which is pure. Against eight measured equilibria, ωB97M-V's net reactions are 28 kJ/mol (109%) too favourable for the four in which HF replaces a borate's OH, and 6 (47%) off on average for the rest.", "smiles": "NC[Si](O)(O)O[SiH3] + O >> NC[Si](O)(O)O + O[SiH3]", "free_energy_at_25_C_kJ_per_mol": {"ωB97M-V": 6.6, "PBE0-D3(BJ)": 6.8, "r²SCAN-D4": 5.5, "LC-ωPBE-D3(BJ)": 8.6, "CCSD(T)": 8.3, "ωB97M-V in C-PCM": 7.7}, "energy_without_thermal_terms_by_ωB97M-V_kJ_per_mol": 21.1}, "other_saddles_or_held_points": {"about": "These are the structures' own B3LYP-D4 energies, with no thermal terms, above the reactants' complex. None is on the paths above.", "list": [{"between": ["intermediate 2", "intermediate 1"], "is_a_saddle": true, "energy_kJ_per_mol": 67.0, "changing_bonds_ang": ["O–H 1.21", "O–H 1.22"]}]}, "starts_in_the_search": 9976, "series": ["Si(OH)₂R–OSiH₃, in which what changes is the group R on the centre", "Si(CH₂NH₂)(OH)₂–OSiH₃ with each etchant"], "structures_ang": {"the separate cluster": ["N -1.059 0.632 -1.532", "C 0.267 1.079 -1.071", "Si 1.018 -0.174 0.078", "O 1.185 -1.661 -0.619", "O 2.465 0.431 0.565", "O 0.057 -0.453 1.368", "Si -1.498 -0.588 1.896", "H -1.496 1.349 -2.113", "H -0.977 -0.198 -2.120", "H 0.977 1.313 -1.890", "H 0.149 2.013 -0.495", "H 1.740 -1.738 -1.410", "H 3.045 -0.106 1.126", "H -2.243 -1.572 1.075", "H -2.178 0.728 1.840", "H -1.448 -1.055 3.302"], "the reactants' complex": ["N -1.021 1.280 -1.955", "C -1.046 -0.179 -1.691", "Si 0.325 -0.695 -0.510", "O 0.335 0.198 0.816", "O 1.774 -0.647 -1.332", "O 0.129 -2.308 -0.197", "Si -0.332 -3.415 0.919", "O 1.756 2.438 0.663", "O -1.838 1.587 1.434", "O 1.627 2.056 -2.140", "O 1.225 -0.790 3.100", "H -1.315 1.786 -1.117", "H -1.696 1.525 -2.682", "H -2.027 -0.521 -1.304", "H -0.891 -0.709 -2.646", "H 0.443 -1.132 3.556", "H 1.951 0.245 -1.707", "H 0.856 -3.982 1.604", "H -1.231 -2.807 1.933", "H -1.055 -4.509 0.226", "H 1.181 3.147 0.986", "H -2.596 1.012 1.252", "H -1.037 1.033 1.196", "H 1.755 2.358 -1.213", "H 0.642 1.855 -2.182", "H 1.212 1.599 0.757", "H 0.875 -0.425 2.233"], "saddle 1": ["N 0.453 1.243 -1.773", "C -0.689 0.387 -1.391", "Si -1.139 0.520 0.434", "O -2.728 0.799 0.853", "O -0.200 -0.324 1.506", "O -0.574 2.073 0.785", "Si 0.472 2.798 1.805", "O -2.181 -1.563 0.042", "O 1.958 -2.655 -0.793", "O -0.295 -2.995 0.802", "O 2.599 0.061 -0.633", "H 0.559 1.266 -2.789", "H 0.296 2.207 -1.473", "H -1.599 0.609 -1.982", "H -0.424 -0.657 -1.615", "H -3.189 -0.047 0.692", "H -0.176 -1.301 1.413", "H 0.096 2.576 3.227", "H 1.862 2.313 1.611", "H 0.444 4.259 1.536", "H -2.356 -1.689 -0.902", "H 1.175 -2.799 -0.215", "H 2.167 -1.696 -0.716", "H -1.157 -2.500 0.438", "H -0.590 -3.705 1.389", "H 3.381 0.254 -1.171", "H 1.837 0.565 -1.081"], "intermediate 1": ["N 0.121 1.585 -1.448", "C -0.849 0.489 -1.257", "Si -1.300 -0.008 0.526", "O -2.762 0.597 1.150", "O -0.310 -1.084 1.417", "O -0.419 1.353 1.267", "Si 0.872 1.506 2.234", "O -2.187 -1.463 -0.069", "O -0.420 -3.176 -1.328", "O 1.874 -1.870 -0.172", "O 2.557 0.477 -1.443", "H -0.018 2.047 -2.348", "H -0.002 2.290 -0.721", "H -1.818 0.716 -1.745", "H -0.471 -0.410 -1.771", "H -2.619 1.438 1.605", "H -0.652 -1.990 1.392", "H 2.093 0.839 1.703", "H 1.190 2.955 2.374", "H 0.640 0.976 3.609", "H -2.990 -1.253 -0.564", "H -1.102 -2.583 -0.925", "H 0.428 -2.778 -1.041", "H 2.158 -1.053 -0.650", "H 1.211 -1.544 0.474", "H 3.125 0.986 -0.846", "H 1.650 0.958 -1.421"], "saddle 2": ["N 0.072 -1.375 1.001", "C 0.132 -1.371 -0.474", "Si 0.280 0.363 -1.200", "O 0.834 1.570 -0.208", "O -0.625 0.825 -2.525", "O -1.697 0.695 -0.162", "Si -3.103 -0.095 -0.221", "O -1.159 2.499 1.608", "O 3.843 -0.661 -0.409", "O 2.463 -0.644 2.025", "O 1.733 0.102 -2.073", "H -0.686 -0.762 1.308", "H -0.156 -2.310 1.346", "H -0.744 -1.871 -0.931", "H 1.014 -1.954 -0.784", "H 0.222 1.941 0.457", "H -1.508 1.120 -2.257", "H -3.570 -0.323 -1.624", "H -3.053 -1.443 0.424", "H -4.188 0.663 0.472", "H -1.052 2.066 2.467", "H 3.133 -0.385 -1.032", "H 3.400 -0.649 0.471", "H 2.378 0.280 2.307", "H 1.539 -0.896 1.674", "H 2.002 0.835 -2.646", "H -1.504 1.779 0.989"], "the products' complex": ["N -0.998 -0.978 0.682", "C -0.108 -1.859 -0.138", "Si 1.105 -0.907 -1.252", "O 2.089 0.013 -0.407", "O 1.871 -2.060 -2.181", "O -1.560 1.153 -0.864", "Si -2.962 1.853 -1.228", "O 2.756 -0.760 1.990", "O 0.600 2.140 0.440", "O 0.418 0.536 2.717", "O 0.183 -0.105 -2.368", "H -1.386 -0.173 0.101", "H -0.486 -0.534 1.473", "H -0.757 -2.486 -0.769", "H 0.430 -2.532 0.547", "H -1.782 -1.501 1.086", "H 2.690 -2.426 -1.816", "H -2.956 3.329 -0.978", "H -4.107 1.306 -0.431", "H -3.343 1.680 -2.665", "H 3.582 -0.309 2.220", "H -0.250 1.901 -0.017", "H 1.225 1.437 0.115", "H 1.284 0.077 2.607", "H 0.447 1.237 2.022", "H 2.547 -0.473 1.038", "H -0.534 0.443 -1.923"], "saddle 3": ["N 1.110 0.917 -2.308", "C 0.769 -0.452 -1.826", "Si -0.481 -0.388 -0.384", "O -0.111 0.622 0.824", "O -2.066 -0.911 -0.626", "O 0.024 -1.914 0.266", "Si -0.704 -3.115 1.086", "O 2.113 1.922 0.246", "O -1.406 2.832 1.283", "O 0.682 -0.294 3.141", "O -1.281 1.316 -1.536", "H 1.528 0.943 -3.242", "H 1.737 1.388 -1.633", "H 0.334 -1.009 -2.670", "H 1.690 -0.968 -1.524", "H 0.167 1.422 -2.252", "H -2.524 -0.179 -1.072", "H -1.437 -4.045 0.182", "H 0.333 -3.909 1.798", "H -1.674 -2.619 2.100", "H 2.845 1.430 0.645", "H -2.295 2.582 1.571", "H -0.929 1.954 1.117", "H 0.377 0.013 2.226", "H 1.316 -1.003 2.964", "H 1.280 1.426 0.525", "H -1.396 2.040 -0.902"], "intermediate 2": ["N -1.922 -1.359 1.047", "C -0.801 -2.004 0.299", "Si 0.214 -0.777 -0.778", "O 0.892 0.462 0.046", "O 0.212 -0.913 -2.475", "O -1.449 0.198 -1.030", "Si -1.663 1.801 -1.018", "O 3.062 -0.006 1.430", "O -0.332 0.620 2.359", "O 2.189 2.358 -1.207", "O 1.613 -1.876 -0.800", "H -2.545 -2.025 1.517", "H -2.452 -0.781 0.377", "H -1.234 -2.794 -0.334", "H -0.156 -2.494 1.041", "H -1.531 -0.697 1.751", "H -0.567 -0.465 -2.832", "H -1.550 2.428 0.329", "H -3.038 2.120 -1.509", "H -0.720 2.534 -1.916", "H 3.805 0.050 0.813", "H 0.167 0.623 1.475", "H 0.293 0.246 2.997", "H 1.662 1.629 -0.745", "H 1.533 2.823 -1.746", "H 2.240 0.165 0.862", "H 2.077 -1.864 0.048"], "saddle 4": ["N -1.915 -1.343 1.027", "C -0.802 -2.019 0.297", "Si 0.258 -0.824 -0.761", "O 0.887 0.436 0.051", "O 0.200 -0.930 -2.449", "O -1.515 0.200 -1.039", "Si -1.682 1.805 -1.039", "O 3.088 0.010 1.421", "O -0.315 0.613 2.380", "O 2.147 2.382 -1.174", "O 1.642 -1.908 -0.793", "H -2.593 -1.988 1.445", "H -2.368 -0.712 0.339", "H -1.246 -2.794 -0.346", "H -0.176 -2.529 1.043", "H -1.524 -0.721 1.764", "H -0.597 -0.476 -2.759", "H -1.537 2.443 0.303", "H -3.048 2.180 -1.521", "H -0.724 2.505 -1.948", "H 3.824 0.087 0.797", "H 0.173 0.607 1.492", "H 0.319 0.253 3.016", "H 1.635 1.637 -0.725", "H 1.490 2.821 -1.732", "H 2.260 0.166 0.865", "H 2.122 -1.899 0.047"]}, "run_times": ["search by a learned potential (OrbMol-v2) plus a model of solvation (27 atoms): 729 s on 32 vCPUs (Intel Xeon).", "convergence of saddles, with the descents to their ends, by B3LYP-D4 in C-PCM water, in PySCF, 5 runs (27 atoms): 546 to 850 s each on 8 vCPUs (AMD EPYC, Intel Xeon).", "relaxation of the lowest candidates by B3LYP-D4 in C-PCM water, in PySCF, 5 runs (27 atoms): 48 to 488 s each on 8 vCPUs (AMD EPYC, Intel Xeon).", "vibrations by B3LYP-D4 in C-PCM water, in PySCF, 10 runs (16 to 27 atoms): 150 to 953 s each on 16 vCPUs (AMD EPYC, Intel Xeon).", "def2-TZVPD single points in PySCF, in four functionals in SMD water, and in ωB97M-V also in C-PCM and a vacuum, 15 runs (3 to 27 atoms): 18 to 1,330 s each on 4 vCPUs (AMD EPYC, Intel Xeon).", "search by a learned potential (OrbMol-v2) plus a model of solvation, 7 runs (11 to 16 atoms): 57 to 298 s each on 16 vCPUs (AMD EPYC, Intel Xeon).", "relaxation of the lowest candidates by B3LYP-D4 in C-PCM water, in PySCF, 7 runs (3 to 16 atoms): 17 to 267 s each on 4 vCPUs (AMD EPYC, Intel Xeon).", "vibrations by B3LYP-D4 in C-PCM water, in PySCF, 5 runs (3 to 13 atoms): 7 to 309 s each on 4 vCPUs (AMD EPYC, Intel Xeon).", "search by a learned potential (OrbMol-v2) plus a model of solvation, 2 runs (3 to 6 atoms): 10 to 18 s each on 4 vCPUs (AMD EPYC)."]}